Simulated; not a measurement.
{"formula": "Ti4C2AsS", "space_group": "P-6m2", "property": "plasma frequency and Fermi velocity", "method": {"name": "r²SCAN", "program": "The DFT code and BoltzTraP2 26.3.1", "known_error": "In our tests on 28 metals, its plasma frequencies missed the measured ones by 13% in the median and were mostly too high, most of all in the magnets Fe and FeSn, at 1.7 and 2.6 times the measured."}, "notes": ["BoltzTraP2 interpolated the bands from 425 irreducible k-points. The sums over the Fermi surface are at 300 K, without spin–orbit coupling. The plasma frequency is Drude's, unscreened. All electrons are taken to have one mean free path λ, which isn't calculated. Correlations that make electrons heavier are left out."], "structure": {"cell": {"a": 3.205, "c": 11.57}, "sites": [["Ti", "2g", 0, 0, 0.3535], ["Ti", "2h", "1/3", "2/3", 0.1591], ["C", "2i", "2/3", "1/3", 0.2564], ["As", "1a", 0, 0, 0], ["S", "1d", "1/3", "2/3", 0.5]], "relaxed_in": "r²SCAN", "starting_structure": "a calculated one from the Open Quantum Materials Database"}, "values": {"plasma_frequency_eV": 3.29, "rms_fermi_velocity_1e5_m_per_s": 3.62, "resistivity_times_mean_free_path_1e-16_ohm_m2": 17.1, "lowest_plasma_frequency_eV": 2.88, "highest_plasma_frequency_eV": 3.48, "resistivity_times_mean_free_path_along_best_axis_1e-16_ohm_m2": 14.7, "resistivity_times_mean_free_path_along_worst_axis_1e-16_ohm_m2": 25.1}, "ground_state": {"method": "r²SCAN", "program": "dft", "energy_above_hull_meV_per_atom": 8, "magnetic_order": "none"}, "notes_on_the_results": {"notes": ["The plasma frequency is 3.48 eV in the ab plane and 2.88 along c, with a root mean square of 3.29. On their own k-mesh, these sums have 0.41 states per eV and atom at the Fermi level.", "The resistivity times λ is 14.7 × 10⁻¹⁶ Ω m² in the ab plane and 25.1 along c, with a harmonic mean of 17.1."]}, "run_times": {"this_property": ["r²SCAN single point with band energies, 2 runs (8 atoms, 576 k-points): 18 s (bands at 81 k-points) and 23 s (bands at 176 k-points) on 4 vCPUs (AMD EPYC).", "r²SCAN single point with band energies, 3 runs (8 atoms, 576 k-points): from 11 s (bands at 425 k-points) to 14 s (bands at 320 k-points) on 16 vCPUs (AMD EPYC), summing to 39 s.", "BoltzTraP2, band interpolation and Boltzmann transport, 3 runs (8 atoms, 5 bands): from 4 s (81 irreducible k-points) to 6 s (425 irreducible k-points) on 4 vCPUs (AMD EPYC), summing to 15 s.", "Together these used 14 vCPU-minutes."]}}